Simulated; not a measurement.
{"formula": "Sc5Ir2Au2", "space_group": "Cmce", "property": "electric field gradients and quadrupole couplings", "method": {"name": "r²SCAN", "program": "dft", "known_error": "These runs use's own PAW data, which differ from the ground state's."}, "notes": ["The gradients are for atoms at rest. Vzz is the tensor's principal value of largest size. A coupling is the size of eQVzz/h, for the isotope's tabulated quadrupole moment Q (Stone, IAEA, INDC(NDS)-0833, 2021). A site's number counts its element's sites in the structure's order.", "Spin–orbit coupling is left out, which can move the gradients at and beside Ir and Au. In our tests it moved some heavy elements' by next to nothing, and Bi's in Bi₂Se₃ by over half."], "caution": "Some of these results are doubtful; see the notes after them.", "values": {"sites": {"Sc1": {"Vzz_1e21_V_per_m2": 3.4, "asymmetry": 0.17, "isotope": "45Sc", "quadrupole_coupling_size_MHz": 18.1, "highest_NQR_line_MHz": 3.87}, "Sc2": {"Vzz_1e21_V_per_m2": -1.91, "asymmetry": 0.92, "isotope": "45Sc", "quadrupole_coupling_size_MHz": 10.1, "highest_NQR_line_MHz": 1.98}, "Ir": {"Vzz_1e21_V_per_m2": -15.1, "asymmetry": 0.74, "isotope": "191Ir", "quadrupole_coupling_size_MHz": 298, "highest_NQR_line_MHz": 162}, "Au": {"Vzz_1e21_V_per_m2": -16.8, "asymmetry": 0.2, "Vzz_axis": "along a (towards a neighbouring Sc)", "isotope": "197Au", "quadrupole_coupling_size_MHz": 222, "highest_NQR_line_MHz": 112}}}, "structure": {"cell": {"a": 14.685, "b": 6.872, "c": 7.066}, "sites": [["Sc", "4a", 0, 0, 0], ["Sc", "16g", 0.1305, 0.176, 0.3246], ["Ir", "8f", 0, 0.1309, 0.6351], ["Au", "8d", 0.2122, 0, 0]], "relaxed_in": "r²SCAN", "starting_structure": "a calculated one from the Alexandria database"}, "ground_state": {"method": "r²SCAN", "program": "dft", "energy_above_hull_meV_per_atom": 68, "magnetic_order": "none"}, "notes_on_the_results": {"notes": ["By Löwdin's projections in the DFT code, Au's d orbitals hold 9.61 electrons, and dxy + dx²−y² − (dxz + dyz)/2 − dz² is +0.02, with z along the axis of Vzz. These counts move charge from anions to cations, so they compare only between sites with like neighbours, and to about 0.03 electron. A positive imbalance makes Vzz more positive, but uneven p orbitals, which aren't counted, often outweigh it.", "The gradient at Au is less sure than the known error says. Those of linear gold(I) were 11 to 38% too small, and those of square-planar gold(III) up to 1.9 mm/s off, most of all where the measured one is near zero.", "The gradient at Ir is less sure than the known error says.", "At Sc1, Sc2 and Ir, a coarser mesh of k-points may change the gradient by up to a quarter, or by 0.04 × 10²¹ V/m² where it is small.", "Where the asymmetry is near 1, Vzz's sign and axis say little."]}, "run_times": {"this_property": ["r²SCAN single point with electric field gradients (18 atoms, 640 k-points): 4.0 min on 4 vCPUs (Intel Xeon).", "r²SCAN single point with electric field gradients on a coarser k-mesh as a check (18 atoms, 300 k-points): 3.0 min on 4 vCPUs (Intel Xeon).", "r²SCAN single point (18 atoms, 300 k-points): 45 s on 16 vCPUs (Intel Xeon).", "Together these used 40 vCPU-minutes."]}}